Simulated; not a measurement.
{"formula": "Si", "space_group": "Fd-3m", "property": "the gap in a hybrid whose exact exchange follows the crystal's screening at every distance", "method": {"name": "a range-separated dielectric-dependent hybrid, starting from the crystal as relaxed in r²SCAN", "program": "dft", "run_in": "DD-RSH-CAM", "in_general": "DD-RSH-CAM (Chen et al., 2018, Phys. Rev. Materials 2, 073803) has full exact exchange at short range, and at long range a share 1/ε∞, by r²SCAN. Elements beyond Ni bring spin–orbit coupling, except beside some lanthanides. Zero-point motion is omitted. On 37 semiconductors without O or Cu, at measured cells, its mean error was 0.16 eV, and plain HSE06's 0.22. Many oxides' gaps are 0.5 to 1 eV too wide. The DFT code gives the permittivity, the screening and the levels. Our own scripts fit the range, and find the band edges, taking levels between the k-mesh's points from a like hybrid of shorter range."}, "notes": ["The DFT code calculated the crystal as relaxed in r²SCAN, with no atom moved, and made its orbitals self-consistent in the dielectric-dependent hybrid DD-RSH-CAM. Here its share of exact exchange falls from 100% at short range to 8.5% at long range, and the rest is PBE's. The share is half way down when two electrons are 0.39 Å apart.", "The share at long range is the inverse of the electronic permittivity, which by perturbation theory in r²SCAN is 11.7."], "structure": {"origin_choice": 2, "cell": {"a": 5.444}, "sites": [["Si", "8a", 0.125, 0.125, 0.125]], "relaxed_in": "r²SCAN", "starting_structure": "a measured one from the Crystallography Open Database"}, "values": {"band_gap_by_DD-RSH-CAM_in_eV": 1.08, "excess_of_the_least_direct_gap_over_the_band_gap_by_DD-RSH-CAM_in_eV": 2.17, "electronic_permittivity_by_r²SCAN": 11.71, "inverse_range_of_the_screening_in_Å⁻¹": 1.23}, "notes_on_the_results": {"notes": ["The inverse range, μ = 1.23 Å⁻¹, is fitted to the screening, as calculated at 168 wavevectors in the random-phase approximation on r²SCAN's bands.", "Band gap in DD-RSH-CAM, without spin–orbit coupling: 1.08 eV, indirect, from Γ to a point near k = (0.86, 0, 0). The least direct gap is 3.25 eV, at Γ. Here k is in the reciprocal axes of the conventional cell."]}, "run_times": {"this_calculation": ["r²SCAN DFPT permittivity and Born charges with their ground state (2 atoms, 7×7×7 k-mesh, 8×8×8 k-mesh for the field's response in a reduced basis): 6 s on 4 vCPUs (Intel Xeon).", "RPA@r²SCAN dielectric matrix at one q-point with its ground state (2 atoms, 2×2×2 k-mesh, 362 empty bands, 150 eV screening cutoff): 2 s on 4 vCPUs (Intel Xeon).", "DD-RSH-CAM single point (2 atoms, 7×7×7 k-mesh): 3 s on 16 vCPUs (Intel Xeon).", "DD-RSH-CAM's screened stand-in single point with band energies (2 atoms, 7×7×7 k-mesh, bands at 3 k-points): 5 s on 16 vCPUs (Intel Xeon).", "Together these used 2.7 vCPU-minutes."]}}